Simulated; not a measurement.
{"film": "amorphous In–Ga–Zn oxide (In:Ga:Zn = 3:1:1)", "defect": "one added H", "method": "Plane-wave PAW DFT in VASP 6.6.1, with the potentials In_d, Ga_d_GW, Zn, O and H, at 450 eV, in a periodic amorphous cell of about 72 metal atoms, made self-consistent at the one k-point (¼, ¼, ¼). Each run begins with a rough one in PBEsol, which in a charged cell gives a BRMIX warning, as it starts from neutral atoms. Every run is a single point at a structure that r²SCAN relaxed in our DFT code, in a cell that a learned potential had quenched. A defect's structure is a minimum from a search about one site. It needn't be the lowest there, nor its charge the stable one. The cell has one defect for about 100 O, and a uniform background cancels any charge. Its O are matched to the perfect film's by the least movement, which also names any vacant site, and a distance from the defect is from the nearest of that site and its H. r²SCAN and LAK are meta-GGAs, and HSE06 is a screened hybrid. A shift is a core electron's binding energy, as XPS sees it, less its element's mean in the perfect cell. An initial-state shift has no hole, and is that of the depth of r²SCAN's 1s level, for the metals too. A shift with the hole comes from the cost in total energy of taking an electron from one atom's O 1s, In 3d, Ga 2p or Zn 2p shell and out of the cell, while the valence electrons relax, without spin, and the atoms and the other core electrons are held. That cost less the 1s level's depth is set against its mean over eight O, or two atoms of that metal, drawn at random from the perfect cell, and the difference is added to the initial-state shift. A defect's cell is aligned with the perfect one on the levels of the half of the atoms that lie furthest from the defect. The atoms described are any hydroxyl's O, the nearest metal to any H on metal and, where electrons are trapped, the nearby metal or pair of metals whose spheres gain most s electrons in r²SCAN. Beside an H, those must also match the metals that hold the electrons in our DFT code. If that leaves no O or no metal, the most changed one is added, which is that within 4 Å whose 1s level the defect moves most, up or down. In, Ga and Zn count as bonded to O within 2.65, 2.35 and 2.5 Å, and to H within 2.45, 2.2 and 2.25, and H to O within 1.3.", "film's_making": "The film is modelled by 8 cubic, periodic and stoichiometric cells of 168 atoms, with no surface and no hydrogen of their own. A learned potential cooled each from a melt, at 10 K/ps from 1,900 to 700 K, at no pressure. r²SCAN relaxed the cells to zero pressure, though a cube keeps a shear stress of about 1 GPa, and aged them: it put a vacancy (neutral, and +2) or a proton at each O, or a hydride beside each metal atom, relaxed, undid that and relaxed again, and kept any form that was over 0.04 eV lower with no O–O or metal–metal bond. A wider search can still find lower ones. A sputtered or ALD film isn't made so, and its structure may differ.", "known_errors": "An initial-state shift can have the wrong sign beside a defect: in our first 450 or so defects, r²SCAN's hole added 0.4 to 1.0 eV at a hydroxyl, and took 0.3 to 1.0 eV from a metal with trapped electrons, 0.2 ± 0.1 from a hydride's metal and 0.1 ± 0.2 from an O beside a vacancy. Beside a charged defect that was alone, with no free carriers, the shifts would be roughly 0.2 eV higher for each positive charge and lower for each negative one, which can be 100% of them, and that isn't added. The few drawn atoms leave the zero of the shifts with a hole unsure by about 0.04 eV, or 8% of a shift of 0.5 eV. In five defects' cells, a cutoff of 600 eV or four k-points moved r²SCAN's shifts by at most 0.01 eV, or 2% of their mean size. Between gases, such shifts were within about 5% of those of PySCF with all electrons, though each metal had only two or three gases. No larger cell was tried, and no second code has repeated a film.", "lab_check": "Against hydroxyls' measured O 1s shifts in eight crystalline hydroxides and oxyhydroxides, r²SCAN's were 14% (0.16 eV) off on average, mostly too small, which passes our bar of 25%. LAK's and HSE06's were 12% off. In amorphous InGaZnO₄, ZnGa₂O₄ and ZnAl₂O₄, seven separations of O 1s from a metal's line, less the same in that metal's own oxide, were 92% (0.23 eV) off in r²SCAN, which misses that bar, though the sources themselves scatter by 0.1 to 0.3 eV. The shifts of metal–metal bonds in GaSe and InSe had the right sign and were 33% too small, but are too few for a test. No shift at a vacancy or a hydride was checked.", "series": "XPS shifts: added H atoms in amorphous In–Ga–Zn oxide (In:Ga:Zn = 3:1:1)", "cell": {"name": "cell 6, site 152", "atoms_with_no_defect": "In42 Ga14 Zn14 O98", "side_Å": 13.04, "film's_density_g/cm³": 6.27}, "charge": "−1", "hydrogen_is": "H on metal", "atoms_within_4_Å_of_the_defect_or_described_below,_by_their_numbers_in_this_cell,_xyz_in_Å": "H 168: 0.00 0.00 0.00; Zn 66: 1.58 -0.40 -0.12; In 34: -0.82 1.61 0.49; In 19: -1.04 -1.04 -1.75; O 164: -1.73 0.94 -1.44; O 92: -1.22 0.38 2.21; O 155: 1.21 -1.50 -1.71; O 133: 1.71 -0.71 1.85; O 105: -1.68 -2.19 -0.14; O 117: 2.60 1.21 -0.32; Zn 68: 0.60 0.59 2.90; O 150: 0.29 3.25 -0.35; O 152: 0.54 2.41 2.24; O 131: 0.99 1.38 -2.92; Zn 58: 0.82 -2.29 2.51; In 30: 1.93 2.68 -1.66; O 126: -2.82 2.43 0.67; O 107: -0.57 -0.52 -3.86; In 41: -1.18 1.63 -3.40", "about_this_form": ["This form came from a search for H on metal, which usually isn't the lowest at this charge: in r²SCAN a hydroxyl beside a metal–metal bond is often lower."], "atoms": [{"line": "O 1s of atom 92", "is": "the most changed O within 4 Å", "neighbours_(and_how_many_O_each_metal_has)": "Zn at 1.85 Å (4 O), Zn at 1.95 Å (4 O), In at 2.15 Å (5 O)", "from_the_defect_Å": 2.55, "in_the_perfect_film": "Zn at 1.88 Å (4 O), Zn at 1.97 Å (4 O), In at 2.09 Å (5 O)", "moved_from_there_Å": 0.23, "initial-state_shift_in_r²SCAN_eV": -1.0, "of_which_the_change_from_the_perfect_film_eV": -0.34, "shift_with_the_hole_eV": {"r²SCAN": -1.12, "LAK": -1.16, "HSE06": -1.21}}, {"line": "Zn 2p of atom 66", "is": "the nearest metal to an H on metal", "neighbours": "O at 1.92, 1.98 and 1.99 Å; H at 1.63 Å; nearest metal In at 3.15 Å", "from_the_defect_Å": 1.63, "in_the_perfect_film": "O at 1.88, 1.91 and 1.93 Å; nearest metal In at 3.02 Å", "moved_from_there_Å": 0.33, "initial-state_shift_in_r²SCAN_eV": 0.44, "of_which_the_change_from_the_perfect_film_eV": -0.52, "shift_with_the_hole_eV": {"r²SCAN": 0.13, "LAK": 0.05, "HSE06": 0.11}}], "other_atoms_within_4_Å": {"columns": "the atom (and its neighbours), its distance from the defect in Å, its initial-state shift in r²SCAN, and the change in that from the perfect film, in eV", "rows": ["In 34 (5 O and 1 H, was 5 O) 1.87 -0.18 -0.08", "In 19 (5 O and 1 H, was 5 O) 2.29 0.05 0.14", "O 164 (In3) 2.44 -0.68 -0.28", "O 155 (In2GaZn) 2.58 0.30 -0.34", "O 133 (InZn3) 2.62 0.34 -0.21", "O 105 (In3) 2.76 -0.50 -0.01", "O 117 (In2Zn) 2.88 -0.30 -0.18", "Zn 68 (4 O) 3.02 -0.23 -0.11", "O 150 (In3Zn) 3.28 -0.27 -0.05", "O 152 (In2Zn2) 3.33 -0.12 -0.10", "O 131 (In3) 3.37 -0.59 -0.01", "Zn 58 (4 O) 3.49 0.11 0.01", "In 30 (5 O) 3.70 -0.14 -0.09", "O 126 (In3Zn) 3.78 0.32 -0.06", "O 107 (In4) 3.94 -0.25 -0.09", "In 41 (6 O) 3.95 -0.23 -0.01"]}, "initial-state_shifts_in_r²SCAN_of_the_cell's_98_O": {"mean_change_from_the_perfect_film_of_the_11_within_4_Å_eV": -0.15, "greatest_eV": {"here": 0.8, "at_the_same_sites_in_the_perfect_film": 0.77}, "number_over_+0.8_eV": {"here": 0, "at_the_same_sites_in_the_perfect_film": 0}}, "rough_addition_to_the_shifts_beside_the_defect_if_it_were_alone,_with_no_background_or_free_carriers,_as_a_point_charge_in_the_film's_calculated_static_permittivity_eV": -0.18, "mean_seconds_for_one_hole_on_16_vCPUs,_with_the_last_two_starting_from_r²SCAN's_orbitals": {"the start in PBEsol": 309, "r²SCAN": 446, "LAK": 584, "HSE06": 3230}, "run_times": ["r²SCAN ground state, with core levels and field gradients, in VASP, 2 runs (168 to 169 atoms): 538 to 889 s each on 16 vCPUs (Intel Xeon).", "single points with a core hole in r²SCAN, then LAK, then HSE06, in VASP, 2 runs (169 atoms): 4,008 to 5,134 s each on 16 vCPUs (AMD EPYC).", "LAK ground state, with core levels and field gradients, in VASP (169 atoms): 888 s on 16 vCPUs (AMD EPYC).", "HSE06 ground state, with core levels and field gradients, in VASP (169 atoms): 3,249 s on 16 vCPUs (AMD EPYC)."]}